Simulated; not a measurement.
{"formula": "Ca3Ag2Zn4", "space_group": "C2/m", "property": "optical response and colour of a metal", "method": {"name": "r²SCAN", "program": "dft", "known_error": "In our tests on 21 metals, its reflectance near 633 nm missed the measured one by 4 percentage points in the median, but by 19 to 28 in copper, TiN and AuAl₂, and in an earlier test by 38 in VN."}, "notes": ["The spectrum is that of independent particles, without local fields or spin–orbit coupling. The free electrons' damping isn't calculated, but taken as 0.1 eV. The transitions between bands are smeared by 0.1 eV, and their lifetimes, which would smooth peaks and dips, are left out.", "A reflectance is a flat surface's at normal incidence, and the colour is that of its mirror reflection in daylight. They and ε are means over polarisations. The film is free-standing and has that mean ε, and the sunlight is AM1.5G. The sphere is far smaller than the wavelength, and a value for a range is a mean over photon energy.", "r²SCAN puts the filled d bands of Ag too high, so any transitions from them begin too low, in a true metal by some tenths of an eV.", "The lowest plasmon is taken as the first energy at which ε₁ rises through zero with an ε₂ under 2, or under 5 if that zero is sharp. The strongest peak of energy loss can lie far higher. Over 8 eV ε₁ often grazes zero, so the plasmon can be many eV wide, and another zero could have counted. Its energy hasn't been tested against measurement."], "values": {"unscreened_plasma_energy_of_free_electrons_eV": 4.55, "least_unscreened_plasma_energy_over_polarisations_eV": 3.05, "polarisation_of_plasmon_and_onset": "in the direction in which the crystal conducts best", "lowest_plasmon_eV": 9.81, "interband_onset_eV": null, "reflectance_percent": {"450 nm": 64, "550 nm": 71, "633 nm": 71, "650 nm": 71}, "permittivity_at_633_nm": {"ε1": -12, "ε2": 11}, "interband_ε2": {"0.5 eV": 97, "0.75 eV": 58, "1 eV": 31, "1.25 eV": 18, "1.5 eV": 14, "2 eV": 10, "3 eV": 4.1, "5 eV": 3.9}, "plasmonic_quality_−ε1/ε2_at_633_nm": 1.1, "colour_CIELAB": {"L*": 87, "a*": -2, "b*": 6, "C*": 6}, "sunlight_absorbed_by_an_opaque_piece_percent": 27, "daylight_through_a_10_nm_film_percent": 40, "width_of_hyperbolic_range_eV": 0.0, "absorption_of_a_small_sphere_in_water_um2_per_um3": {"400 to 700 nm": 30, "700 to 1350 nm": 4.5}, "mean_interband_ε2_from_800_to_2500_nm": 39}, "structure": {"cell": {"a": 10.622, "b": 4.506, "c": 8.689, "beta": 105.91}, "sites": [["Ca", "2a", 0, 0, 0], ["Ca", "4i", 0.3832, 0, 0.6256], ["Ag", "4i", 0.2973, 0, 0.24], ["Zn", "4i", 0.0894, 0, 0.6324], ["Zn", "4i", 0.2706, 0, 0.9255]], "relaxed_in": "r²SCAN", "starting_structure": "a calculated one from the Alexandria database"}, "ground_state": {"method": "r²SCAN", "program": "dft", "energy_above_hull_meV_per_atom": 46, "magnetic_order": "none"}, "notes_on_the_results": {"notes": ["The free electrons' plasma energy is 4.55 eV (5.3 nearly perpendicular to the ab plane, 5.0 along b and 3.1 at 5° from a). The plasmon is given for light polarised in the direction in which the crystal conducts best. That polarisation's ε₁ first rises through zero at 4.86 eV, but with an ε₂ of 2.9 that is too damped to count as a plasmon. With such a loss a zero counts only if its width is under a fifth of its energy, and this one's width is 1.87 eV. The lowest zero that is sharp, or has little loss, is the plasmon at 9.81 eV.", "Up to 8 eV, the mean ε₂ of the transitions between bands has a local peak of 4.5 at 5.6 eV. For light polarised in the direction in which the crystal conducts best, the ε₂ of the transitions between bands is already over 1 at 0.3 eV, the lowest energy that is looked at, so no onset is given. A clear window, in which it stays under 1 just above the plasmon, is looked for only where the plasmon lies under 5 eV.", "At 633 nm, by axis, ε is −17 + 11i at 37° from c, −14 + 7.3i along b and −4.7 + 14i at 21° from a. Depending on the polarisation, the reflectance runs from 56 to 79%, a contrast of 23 points.", "Between 0.5 and 5 eV, a small sphere of it in water absorbs with its most prominent peak at 3.45 eV, where its cross-section for each volume is 103 μm² per μm³ and ε is −3.4 + 1.9i for the polarisation that absorbs most. The sphere's plasmon needs ε₁ near −3.5 and a small ε₂.", "From 4.57 eV to 5.55 eV, ε₁ is negative for one polarisation and positive for another. But to count as hyperbolic it has to be larger in size than ε₂ in both, and no such range is 0.05 eV wide. Within that stretch it comes nearest at 4.87 eV, where ε is −1.2 + 4.1i along b and 0.97 + 3.2i perpendicular to the bc plane."]}, "run_times": {"this_property": ["r²SCAN single point with independent-particle optics (9 atoms, 375 k-points, 131 bands, k·p interpolation between the k-points): 38 s on 16 vCPUs (AMD EPYC)."]}}